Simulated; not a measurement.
{"formula": "RbAcS2", "space_group": "R-3m", "property": "spin–orbit splittings at the band edges", "method": {"name": "r²SCAN with spin–orbit coupling", "program": "dft", "known_error": "In our tests on 11 semiconductors with no atom heavier than tellurium, r²SCAN's split-off energies were typically 5% under the measured ones (in Carrier and Wei, arXiv:cond-mat/0403409), while its gaps are usually too narrow, and its spin splittings have had only one test against measurement (Sakano et al., arXiv:1205.3005)."}, "notes": ["The bands, and so the gap, were made self-consistent with spin–orbit coupling, with no atom moved.", "The crystal has an inversion, which with time reversal keeps every level twofold, so no band's spins are split.", "Coordinates of k are in the reciprocal axes of the conventional cell.", "The remaining notes are on the crystal's structure and ground state.", "The gap in r²SCAN+rVV10 is typically 20 to 30% too narrow, by our tests."], "structure": {"cell": {"a": 4.436, "c": 22.874}, "sites": [["Rb", "3a", 0, 0, 0], ["Ac", "3b", 0, 0, 0.5], ["S", "6c", 0, 0, 0.2357]], "relaxed_in": "r²SCAN+rVV10", "starting_structure": "a calculated one from the Alexandria database"}, "values": {"r²SCAN_gap_without_the_coupling_eV": 3.21, "r²SCAN_gap_with_the_coupling_eV": 3.14, "valence_top_at": "Γ", "conduction_bottom_at": "zone-boundary point k = (0, 0.5, 1)", "valence_spin_splitting_meV": 0, "valence_spin_splitting_coefficient_α_eV_Å": 0, "conduction_spin_splitting_meV": 0, "conduction_spin_splitting_coefficient_α_eV_Å": 0}, "ground_state": {"method": "r²SCAN+rVV10", "program": "dft", "energy_above_hull_meV_per_atom": 0, "magnetic_order": "none"}, "notes_on_the_results": {"notes": ["Without the coupling, the valence edge at Γ has three levels within 134 meV. With it, the second pair of levels there lies 118 meV lower than the first, and the third 252 meV lower. The closest fit to one threefold level has a split-off energy of 160 meV. That doesn't count as a value, since the fit misses one of the levels by 31 meV.", "Without the coupling, the conduction edge isn't a threefold level that lies clear of the other bands, so it gets no split-off energy."]}, "run_times": {"this_property": ["r²SCAN single point, 2 runs (4 atoms): 2 s (75 k-points) and 4 s (338 k-points) on 4 vCPUs (AMD EPYC).", "r²SCAN single point with band energies, 2 runs (4 atoms, 75 k-points): 3 s (bands at 23 k-points) and 4 s (bands at 69 k-points) on 4 vCPUs (AMD EPYC).", "r²SCAN+SOC single point with band energies (4 atoms, 75 k-points, with a search for the band edges over many further k-points): 19 s on 16 vCPUs (AMD EPYC).", "Together these used 5.9 vCPU-minutes."]}}